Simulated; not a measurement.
{"formula": "Ag2InAlSe4", "space_group": "I-4", "property": "point defect", "of": {"defect": "Mg on In's site"}, "method": {"name": "r²SCAN+rVV10 supercell at one k-point, searched from several starting structures in PBEsol, corrected for its size, and set against HSE06's band edges", "program": "VASP 6.6.1, with our DFT code for the band edges and the permittivity, and pydefect 0.10.1 for the correction", "known_error": "Twenty-four acceptors' levels were 0.26 eV from measured ones on average, and mostly too deep; formation energies were 0.5 eV off for Schottky and Frenkel pairs, nearly all in halides, and a like calculation of neutral oxygen vacancies was 0.8 eV off."}, "notes": ["Charges from +1 to −1 were calculated, in a supercell of 48 atoms whose images lie 11.1 Å apart. There, at one mean-value k-point, away from Γ, VASP relaxed six defect structures with PBEsol, and then, with r²SCAN+rVV10, the best at each charge that the defect held. A relaxation stops, often at its first step in the second functional, once it is predicted to gain under 4 meV more in the first or 8 meV in the second, and that gain is counted. One that runs out of steps may have up to 50 meV left. The size correction (after Kumagai and Oba) uses a static permittivity of 9.6 to 9.7 by axis.", "Only the nearest neighbours are listed, so longer bonds may be left out.", "The remaining notes are on the crystal's structure and ground state.", "r²SCAN+rVV10 puts Cu's and Ag's filled d levels too high, so such a compound's gap is typically 0.6 to 1.1 eV too narrow, and can close."], "values": {"host_band_gap_eV": 1.61, "stable_charges": [0, -1], "transition_levels": [{"charges": "0/-1", "above_valence_band_eV": 0.09, "below_conduction_band_eV": 1.52, "kind": "shallow acceptor"}], "formation_energy_with_fermi_level_at_valence_band_top_eV": {"0": 1.05, "-1": 1.14}, "formation_energy_with_fermi_level_in_mid_gap_eV": 0.34, "growth_for_these_energies": {"favours_the_defect": "most", "chemical_potentials_from_elements_at_0_K_eV": {"Mg": -2.88, "In": -1.71}, "in_equilibrium_with": ["solid AgAlSe₂ from the Materials Project", "solid Ag₂Se from the Materials Project", "solid MgSe from the Materials Project", "solid MgSe₂ from the Materials Project"]}}, "structure": {"cell": {"a": 6.051, "c": 11.316}, "sites": [["Ag", "2a", 0, 0, 0], ["Ag", "2c", 0, 0.5, 0.25], ["In", "2b", 0, 0, 0.5], ["Al", "2d", 0, 0.5, 0.75], ["Se", "8g", 0.2292, 0.2652, 0.632]], "relaxed_in": "r²SCAN+rVV10", "starting_structure": "a calculated one from the Materials Project"}, "ground_state": {"method": "r²SCAN+rVV10", "program": "our DFT code", "energy_above_hull_meV_per_atom": 1, "magnetic_order": "none"}, "notes_on_the_results": {"notes": ["Aligned by the mean electrostatic potential, HSE06's valence-band top lies 0.38 eV below r²SCAN+rVV10's, and its conduction-band bottom 0.21 eV above r²SCAN+rVV10's, whose gap is 1.01 eV with the supercell's settings. Unless it is said below, a deep level stays put while those edges move, so its depth changes by that edge's shift.", "The level (0/−1) is shallow: no deeper state of its hole was found by a search that began in PBEsol, and a hydrogen-like model with a calculated band mass of 0.61 free-electron masses binds it by roughly 0.09 eV.", "At a charge of −1, it has 4 Se at 2.54 Å, where In had 4 Se at 2.59 Å.", "With the Fermi level less than 0.47 eV below the conduction-band bottom its energy is below zero, so it would form until it had pushed the Fermi level back."]}, "run_times": {"this_property": ["Our DFT code, r²SCAN single point, 2 runs (8 atoms): 12 s (200 k-points) and 14 s (4×4×4 k-mesh) on 4 vCPUs.", "Our DFT code, r²SCAN single point with band energies, 3 runs (8 atoms): from 7 s (5×5×5 k-mesh, bands at 4 k-points) to 13 s (4×4×4 k-mesh, bands at 3 k-points) on 4 vCPUs, summing to 31 s.", "Our DFT code, HSE06 single point with band energies (8 atoms, 75 k-points, bands at 2 k-points): 43 s on 16 vCPUs (AMD EPYC).", "Our DFT code, r²SCAN DFPT Γ-point phonons, permittivity and Born charges with their ground state (8 atoms, 5×5×5 k-mesh, 8×8×8 k-mesh for the density and further k-points of its own for the field's response): 3.4 min on 4 vCPUs (AMD EPYC).", "pydefect, finite-size charge corrections, 6 runs: 2 s each on 4 vCPUs (Intel Xeon), summing to 12 s.", "Its runs, timed or not, include those on the perfect crystal, and any on an element, but not those behind its hull of competing phases."]}}